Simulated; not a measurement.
{"step": "Ru(Me-amd)2(CO)2* → Ru(Me-amd)(CO)2* + Me-amd*", "abbreviations": {"Me-amd": "N,N'-dimethylacetamidinate, C4H9N2"}, "face": "Ru(0001)", "about": "Part of a network of reactions for the thermal atomic layer deposition of Ru on itself. The slab was cut from the crystal at rev-vdW-DF2's lattice (a = 2.711, c = 4.276 Å), and is 6.4 Å thick, with its lowest 50% of atoms held. In rev-vdW-DF2's tests of this slab with Cl, CO and an adatom, a finer k-mesh than the energies' moved an energy of adsorption by up to 0.01 eV (0.5%), a wider cell (where the site was the same) by 0.01 eV (0.6%), and more held layers by 0.07 eV (3.3%), where the percentages are of those energies' mean size.", "method": "Plane-wave PAW DFT in our DFT code. rev-vdW-DF2 made the structures and vibrations, from starts that learned potentials proposed, and r²SCAN+rVV10, optB88-vdW and RPBE are single points on those structures. optB88-vdW is close kin to rev-vdW-DF2, so their agreement shows little, and RPBE has no dispersion, so it binds large fragments too weakly. A star marks what is adsorbed. Each fragment is alone in its cell on a clean face, where a film that grows is crowded and rough. Energies are electronic, with no zero-point energy unless they say so. The slab is Ru100, with its lowest 50 atoms held, in a cell of 1.59 nm² by 27.5 Å, with a dipole correction. Its k-mesh is 2×2 shifted for structures and 3×3 shifted for energies, which are extrapolated from a Gaussian smearing of 0.2 eV. Each energy had a search for lower electronic states. rev-vdW-DF2's also tested for a magnet, and the other methods have spin only where it found one. Wavenumbers are with the slab held still, so by the reduced mass the stretch of a bond to one of its atoms is too low, by up to about half where that atom is much the lighter. Reactants and products are each at their lowest found, and apart, from runs that aren't among those timed here. For a metal complex that any cycle doses, a whole silane, H2, O2, O3 and N2O, that is only among the forms in which it lands from the gas. Free molecules and solids were relaxed in rev-vdW-DF2 too, in cells and meshes of their own, and each method has one cutoff for them and the slab. Atoms count as bonded within 1.22 times the sum of their covalent radii plus 0.1 Å, and hollows of different stacking aren't told apart.", "search": "The learned potential PET-MAD began 32 scans, and refined the lowest, which it also tried at 24 other places. Another learned potential climbed from 32 copies of the lowest tops. A second search began from a low pose of Ru(Me-amd)2(CO)2* that DFT had relaxed. DFT tried 4 of the lowest paths, and a lower one may exist. Moves between sites and conformers are taken to be faster than the step. One calculator jumped between all these structures, which is the likely cause of any warning on its trajectory's energy.", "known_errors": ["Against 15 barriers of small molecules on Ru, Rh, Ir and NiAl, derived from measurements (three are those of functionals that match molecular beams, one of them RPBE), the mean absolute error was 0.41 eV (46% of the mean size) in rev-vdW-DF2, 0.50 (55%) in r²SCAN+rVV10, 0.35 (39%) in optB88-vdW and 0.16 (18%) in RPBE. On average rev-vdW-DF2 put the 7 from the gas 0.56 eV (77%) too low, the 5 splittings on the surface 0.29 eV (31%) too low and the 3 recombinations 0.28 eV (22%) too high. In rev-vdW-DF2, 29 differences between them of over 0.2 eV (0.87 on average) were 58% off, and 86% had the right sign. So rev-vdW-DF2 missed our pass mark (0.2 eV and 25%, with differences under 50% off and 85% right in sign). RPBE met it. Trends between faces are barely tested. No measured case had a halogen, a precursor or a large ligand, or was on Mo or a silicide.", "In all 26 whole reactions that were checked against tabulated enthalpies (of metal halides, carbonyls and RuO₄), all four methods put the way from the gaseous precursor to the film too far uphill, by a mean 1.6 to 1.9 eV a molecule (47% to 57% of the mean size). Their spread doesn't show this error, and how it's shared among the steps is unknown.", "A random 162 steps were searched again on PET-MAD alone, about three times as hard and from another seed. In rev-vdW-DF2 its top was over 0.1 eV lower (about 14% of a typical barrier) in 24, and that much higher in 11. Only 10 of the lower ones were converged saddles that lead to the products, and those were at most 0.5 eV lower.", "As a test of the program alone, VASP made r²SCAN+rVV10 single points on the same structures for 1099 steps of smaller fragments without spin. Its barriers differed from our DFT code's by a mean 0.004 eV (0.6% of their mean size), and by at most 0.03."], "outcome": "The top is a saddle that was converged on DFT's forces, with a negative curvature along its mode. DFT relaxations from its two sides gave the structures before and after it. Those could stop at 0.05 eV/Å, so either may be a shelf and no true minimum. It's the highest point of a path of several stages, not all of which DFT followed.", "top_above_the_reactants_eV": {"rev-vdW-DF2": 0.33, "r²SCAN+rVV10": 0.4, "optB88-vdW": 0.22, "RPBE": -0.04, "range": "0.44 eV, 178% of their mean size (0.18 eV without RPBE)"}, "top_above_the_free_molecule_eV": {"rev-vdW-DF2": -4.39, "r²SCAN+rVV10": -5.13, "optB88-vdW": -4.39, "RPBE": -0.83, "range": "4.30 eV, 117% of their mean size (0.74 eV without RPBE)", "signs": "agree"}, "reaction_energy_eV": {"rev-vdW-DF2": -0.67, "r²SCAN+rVV10": -0.61, "optB88-vdW": -0.58, "RPBE": -0.78, "range": "0.20 eV, 30% of their mean size (0.09 eV without RPBE)", "signs": "agree"}, "rates": {"about": "By transition-state theory, at kT/h over the highest in free energy of the top and the two sides, with no tunnelling, diffusion or count of equivalent paths. Where two fragments meet, a constant is per site, and is to be multiplied by both coverages. The adsorbate's atoms vibrate harmonically on a rigid slab, with imaginary modes and those under 50 cm⁻¹ raised to that, which understates the entropy of what is loosely bound.", "°C": [200, 300, 400], "forward": {"rev-vdW-DF2_zero_point_change_to_the_top_eV": -0.01, "rev-vdW-DF2_prefactor_over_the_top_at_300_°C_per_s": "5.1e+13", "log10_rate_constant_per_s": {"rev-vdW-DF2": [10.3, 10.9, 11.4], "r²SCAN+rVV10": [9.6, 10.4, 10.9], "optB88-vdW": [11.4, 11.9, 12.2], "RPBE": [13.0, 13.1, 13.1], "range": [3.4, 2.7, 2.2], "range_without_RPBE": [1.8, 1.5, 1.3]}}, "backward": {"rev-vdW-DF2_zero_point_change_to_the_top_eV": 0.04, "rev-vdW-DF2_prefactor_over_the_top_at_300_°C_per_s": "1.6e+13", "log10_rate_constant_per_s": {"rev-vdW-DF2": [2.1, 4.1, 5.4], "r²SCAN+rVV10": [2.0, 4.0, 5.4], "optB88-vdW": [4.1, 5.8, 6.9], "RPBE": [3.6, 5.2, 6.3], "range": [2.1, 1.8, 1.5], "range_without_RPBE": [2.1, 1.8, 1.5]}}, "from_the_gas": {"about": "Of an ideal gas that is trapped at every collision, and then either leaves or takes this step, on 15 sites a nm².", "collisions_per_site_and_s_at_10_Pa": [4500.0, 4100.0, 3700.0], "log10_chance_per_collision": {"rev-vdW-DF2": [0.0, 0.0, 0.0], "r²SCAN+rVV10": [0.0, 0.0, 0.0], "optB88-vdW": [0.0, 0.0, 0.0], "RPBE": [-3.6, -5.0, -5.9], "range": [3.6, 5.0, 5.9], "range_without_RPBE": [0.0, 0.0, 0.0]}}}, "in_rev-vdW-DF2": {"apart": {"Ru(Me-amd)2(CO)2*": "Ru to 2 Ru; N to 1 Ru (×3); H to 1 Ru; N to 2 Ru; C to 1 Ru", "Ru(Me-amd)(CO)2*": "Ru to 3 Ru; N to 1 Ru (×2); C to 1 Ru; C to 3 Ru", "Me-amd*": "N to 2 Ru; N to 1 Ru"}, "along_the_path": {"before": {"eV_against_the_top_on_the_structures_mesh": -0.09, "parting_Ru1–N27_Å": 2.25, "bonded": "Ru to 2 Ru; N to 1 Ru (×4); C to 1 Ru"}, "top": {"eV_against_the_top_on_the_structures_mesh": 0.0, "parting_Ru1–N27_Å": 2.71, "bonded": "Ru to 3 Ru; N to 1 Ru (×4); C to 1 Ru"}, "after": {"eV_against_the_top_on_the_structures_mesh": -0.65, "parting_Ru1–N27_Å": 3.85, "bonded": "Ru to 4 Ru; N to 1 Ru (×3); N to 2 Ru; C to 3 Ru; O to 1 Ru"}}, "at_the_top": {"bonds_to_the_slab_Å": {"Ru1–Ru(s)": [2.56, 2.73, 2.98], "N6–Ru(s)": [2.1], "N12–Ru(s)": [2.16], "N21–Ru(s)": [2.08], "N27–Ru(s)": [2.12], "C34–Ru(s)": [2.03]}, "own_bonds_Å": {"C2–N6": 1.47, "N6–C7": 1.31, "C7–C8": 1.5, "Ru1–N12": 2.08, "C7–N12": 1.41, "N12–C13": 1.48, "C17–N21": 1.47, "N21–C22": 1.33, "C22–C23": 1.51, "C22–N27": 1.37, "N27–C28": 1.47, "Ru1–C32": 1.87, "C32–O33": 1.17, "Ru1–C34": 2.0, "C34–O35": 1.2}, "bader_charge_e": -0.79, "bader_charges_e": {"Ru1": 0.62, "C2": 0.31, "N6": -1.1, "C7": 0.93, "C8": 0.02, "N12": -0.99, "C13": 0.3, "C17": 0.32, "N21": -1.1, "C22": 0.98, "C23": 0.01, "N27": -1.05, "C28": 0.32, "C32": 0.79, "O33": -1.14, "C34": 0.68, "O35": -1.12}, "work_function_eV": {"clean": 5.29, "with_it": 4.13}, "d_band_centre_of_the_bonded_atoms_when_clean_eV": -1.46, "largest_move_of_a_slab_atom_Å": 0.1, "wavenumbers_cm-1": "91i 22 39 61 67 89 91 94 103 106 126 132 140 154 163 192 203 204 208 221 241 247 262 263 282 294 313 352 361 373 378 380 423 437 439 447 449 469 475 504 517 535 539 610 611 785 803 936 945 991 1000 1003 1014 1067 1068 1074 1078 1083 1084 1090 1113 1116 1117 1244 1305 1351 1352 1361 1362 1382 1385 1396 1401 1403 1408 1411 1412 1421 1425 1434 1444 1449 1454 1481 1517 1698 1860 2871 2876 2884 2900 2925 2938 2952 2957 2966 2971 2978 2979 2986 2999 3018 3021 3081 3092", "structure_Å": "Ru1 0.00 0.00 2.22; C2 -3.64 2.21 2.89; H3 -4.41 1.72 2.28; H4 -3.57 1.66 3.84; H5 -3.98 3.25 3.08; N6 -2.37 2.19 2.16; C7 -1.26 2.35 2.84; C8 -1.25 2.89 4.25; H9 -0.67 2.25 4.93; H10 -0.79 3.89 4.24; H11 -2.26 3.00 4.65; N12 -0.02 2.08 2.23; C13 1.15 2.67 2.94; H14 2.06 2.37 2.42; H15 1.22 2.33 3.98; H16 1.09 3.78 2.90; C17 -3.58 -2.91 2.90; H18 -4.35 -2.32 2.38; H19 -3.46 -2.48 3.91; H20 -3.94 -3.95 2.97; N21 -2.33 -2.81 2.13; C22 -1.19 -3.05 2.75; C23 -1.16 -3.72 4.10; H24 -2.15 -4.11 4.37; H25 -0.47 -4.58 4.05; H26 -0.81 -3.05 4.89; N27 0.00 -2.71 2.16; C28 1.21 -3.13 2.89; H29 1.22 -2.75 3.92; H30 2.10 -2.72 2.38; H31 1.32 -4.23 2.89; C32 -0.51 -0.34 3.99; O33 -0.83 -0.55 5.10; C34 1.98 -0.25 2.06; O35 2.85 -0.25 2.88; Ru(s) -1.21 -0.34 -0.01; Ru(s) 0.18 2.06 0.08; Ru(s) 1.64 -0.34 0.06; Ru(s) -2.51 2.03 0.06; Ru(s) -2.50 -2.68 0.05; Ru(s) 0.19 -2.69 0.05"}}, "notes": ["Whatever has over nine atoms other than H is in a wider cell than the rest. Each energy is taken against its own cell's clean slab.", "In RPBE the top lies below the reactants or the products, so the barrier is only the rise to the higher of those."], "notes_on_the_results": {"doubts": ["Ru(Me-amd)(CO)2* has a ligand that touches its Ru only by another atom than the usual C, which is 2.67 Å away."]}, "run_times": ["a search for a fragment's poses with the learned potential PET-MAD (135 atoms): 962 s on 16 vCPUs (AMD EPYC).", "a search for a step's saddles with the learned potential PET-MAD, 3 runs (135 atoms): 2,542 to 6,202 s each on 16 vCPUs (AMD EPYC, Intel Xeon).", "rev-vdW-DF2 search for a saddle and its ends in our DFT code, with the learned potential PET-MAD choosing the steps, 4 runs (135 atoms): 1,429 to 4,443 s each on 16 vCPUs (AMD EPYC, Intel Xeon).", "rev-vdW-DF2 relaxation of a slab in our DFT code (100 atoms): 82 s on 16 vCPUs (AMD EPYC).", "rev-vdW-DF2 single point on a slab in our DFT code, with a search for lower electronic states, 2 runs (100 atoms): 43 to 1,062 s each on 16 vCPUs (AMD EPYC).", "r²SCAN+rVV10 single point on a slab in our DFT code, with a search for lower electronic states, 2 runs (100 to 135 atoms): 330 to 638 s each on 16 vCPUs (AMD EPYC).", "optB88-vdW single point on a slab in our DFT code, with a search for lower electronic states, 2 runs (100 to 135 atoms): 94 to 317 s each on 16 vCPUs (AMD EPYC, Intel Xeon).", "RPBE single point on a slab in our DFT code, with a search for lower electronic states, 2 runs (100 to 135 atoms): 73 to 157 s each on 16 vCPUs (AMD EPYC).", "searches for saddles and their ends with a learned potential, and not DFT (135 atoms): 30 s on one shared H100.", "a run of our DFT code that needed more memory (135 atoms): 436 s on 16 vCPUs (Intel Xeon).", "rev-vdW-DF2 single point on a slab in our DFT code, with a search for lower electronic states (135 atoms): 601 s on 32 vCPUs (AMD EPYC).", "rev-vdW-DF2 force constants of an adsorbate by finite differences in our DFT code, 6 runs (135 atoms): 1,357 to 2,171 s each on 16 vCPUs (AMD EPYC, Intel Xeon)."]}